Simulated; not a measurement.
{"formula": "AcNiF6", "space_group": "C2/m", "property": "relaxed structure and formation energy", "method": {"name": "r²SCAN+U (U = 2.4 eV on Ni)", "program": "dft", "known_error": "On oxides and halides with a U in our tests, it missed measured formation enthalpies by 0.03 eV per atom and volumes by 1% on average."}, "notes": ["A learned potential took the relaxation's first steps, and DFT finished it. No distortion of lower symmetry was looked for, except any that an order of spins or orbitals brings, so the crystal may be unstable against one.", "The values with spin–orbit coupling rest on a further run, with no atom moved and the spins started along c. All the others leave it out.", "The hull is built from a list of measured and predicted phases of these elements, in the same method. Most of those were relaxed by a learned potential and then loosely by DFT, which in a few left the potential's cell as it was.", "The energies of the metals with a U, and of O₂, F₂ and Cl₂, each have a shift that is fitted to measured formation enthalpies.", "In our tests on fluorides of Cr and Co, the method favoured the metal's higher valence by about 0.2 eV per metal atom, which bears on the energy above the hull.", "A label such as F1 counts that element's sites, in the structure's order.", "The formation energy is relative to Ni's fitted energy, fcc Ac and F₂'s fitted energy.", "Our list of phases has no other structure of this formula, so none was compared.", "Actinium has no stable isotope, so this crystal is radioactive.", "In our tests on five chlorides and bromides, the gap in r²SCAN with a U was up to 1.5 eV too narrow. We have tested no fluoride, whose gap may be several eV too narrow.", "r²SCAN+U can choose the wrong magnetic order, or give one to a crystal that really has none.", "With a U, an order of the d orbitals can distort a crystal far more than it really does."], "caution": "Some of these results are doubtful; see the notes after them.", "values": {"formation_energy_eV_per_atom": -3.222, "energy_above_hull_meV_per_atom": 0, "band_gap_eV": 0.85, "gap_is_direct": false, "least_direct_gap_eV": 1.01, "density_g_per_cm3": 6.59, "volume_Å3_per_atom": 12.59, "magnetic_order": "ferromagnetic", "kind_of_order_is_decided_in_this_method": false, "net_moment_μB_per_formula_unit": 1.0, "formation_energy_with_spin_orbit_eV_per_atom": -3.219, "band_gap_with_spin_orbit_eV": 0.85, "dimensions_of_bonding": 3, "is_polar": false, "nearest_neighbours_Å": {"Ni–F": 1.78, "Ac–F": 2.61}, "neighbours": {"Ni": "6 F (2 at 1.78 and 4 at 1.91 Å) [NiF₆ octahedron, angles 84 to 96°]", "Ac": "12 F at 2.61 to 2.79 Å", "F1": "1 Ni at 1.78 Å and 2 Ac at 2.75 and 2.79 Å", "F2": "1 Ni at 1.91 Å and 2 Ac at 2.61 and 2.66 Å"}, "shortest_distances_of_other_pairs_Å": {"Ni–Ac": 3.42}, "lowest_mixture_of_other_formulas": [{"formula": "AcF3", "space_group": "P6_3cm", "share_of_atoms": 0.5, "formation_energy_eV_per_atom": -4.593, "structure_is_by_analogy": true}, {"formula": "NiF3", "space_group": "R-3", "share_of_atoms": 0.5, "formation_energy_eV_per_atom": -1.849, "structure_is_from": "the Materials Project"}], "energy_above_that_mixture_meV_per_atom": -1}, "structure": {"cell": {"a": 5.969, "b": 7.012, "c": 4.939, "beta": 102.94}, "sites": [["Ni", "2a", 0, 0, 0], ["Ac", "2d", 0, 0.5, 0.5], ["F", "4i", 0.2841, 0, 0.9457], ["F", "8j", 0.1084, 0.1817, 0.2872]], "relaxed_in": "r²SCAN+U (U = 2.4 eV on Ni)", "before_relaxation": {"source": "a calculated one from the Open Quantum Materials Database", "space_group": "R-3m", "cell": {"a": 7.006, "c": 6.725}, "sites": [["Ni", "3a", 0, 0, 0], ["Ac", "3b", 0, 0, 0.5], ["F", "18h", 0.12, 0.88, 0.1731]]}}, "notes_on_the_results": {"notes": ["The lowest orders that were compared lie within 1 meV per magnetic atom of each other, so in this method the crystal would order only below about 10 K, if at all, unless other pairs of spins couple more strongly.", "The crystal's relaxation began in space group R-3m with 8 atoms in the primitive cell, and didn't keep that symmetry.", "Through its 6 F, Ni shares faces with 2 Ac, and corners with 6 Ac. Through its 12 F, Ac shares faces with 2 Ni, edges with 6 Ac, and corners with 6 Ni.", "The magnetic order is undecided, since the lowest states are too close to rank with confidence.", "The starting structure's symmetry leaves electrons in a partly filled degenerate level, so strains that split it were tried too, and led to this state.", "Occupations of the d shells' natural orbitals, out of 1 for each spin, with U = 2.4 eV on Ni: Ni, majority 1.00 × 3, 0.99, 0.46 and minority 1.00 × 3, 0.31, 0.21.", "The electrons with a U may settle in several states, and this is the lowest that a search found in this cell. The orbitals with a U have less symmetry than the starting structure, and the atoms were free to follow.", "The band gap is indirect, from the zone-boundary point k = (0, 0, 0.5) to Γ. Both edges of the gap belong to the majority spin. The least direct gap within one spin lies at the zone-boundary point k = (0, 1, 0). Here k is in the reciprocal axes of the conventional cell."]}, "run_times": {"relaxation_and_ground_state": ["The learned potential PET-OMat, first guess at the structure, which DFT may not use (8 atoms): 9 s on 4 vCPUs (Intel Xeon).", "r²SCAN+U single point, 35 runs: from 16 s (8 atoms, 7×7×7 k-mesh, light settings) to 2.4 min (8 atoms, 360 k-points, spin-polarised) on 4 vCPUs (Intel Xeon), summing to 28 min.", "r²SCAN+U single point, 20 runs (spin-polarised): from 6 s (16 atoms, 96 k-points, light settings) to 63 s (16 atoms, 216 k-points) on 16 vCPUs, summing to 8.7 min.", "r²SCAN+U search for the lowest filling of the orbitals, 4 runs (8 atoms, spin-polarised, light settings): from 13 s (24 k-points) to 55 s (3×3×3 k-mesh) on 4 vCPUs (Intel Xeon), summing to 2.9 min.", "r²SCAN+U relaxation, 3 runs (8 atoms, spin-polarised): from 29 s (432 k-points, 7 steps) to 19 min (384 k-points, 14 steps) on 16 vCPUs, summing to 22 min.", "r²SCAN+U relaxation, with its SCF unconverged (8 atoms, 384 k-points, spin-polarised): 2.3 min on 16 vCPUs (Intel Xeon).", "r²SCAN+U single point with band energies, 2 runs (8 atoms, 360 k-points, spin-polarised): 18 s (bands at 37 k-points) and 23 s (bands at 347 k-points) on 16 vCPUs (AMD EPYC).", "r²SCAN+U single point with band energies (8 atoms, 147 k-points, bands at 14 k-points, spin-polarised): 73 s on 4 vCPUs (Intel Xeon).", "r²SCAN+U+SOC single point with band energies (8 atoms, 147 k-points, bands at 14 k-points): 28 s on 16 vCPUs (AMD EPYC).", "Together these used 11 vCPU-hours."]}}